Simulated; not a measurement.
{"formula": "Ba3CaPt2", "space_group": "C2/m", "property": "relaxed structure and formation energy", "method": {"name": "r²SCAN+rVV10", "program": "our DFT code", "known_error": "On layered crystals in our tests, it missed measured formation enthalpies by 0.08 eV per atom and volumes by 1.9% on average. Its competing phases and elements may have used any of our builds. Put on one zero, their energies agreed within 0.13 meV per atom in nine of ten, but about one magnetic run in fifty ended in another state."}, "notes": ["A learned potential took the relaxation's first steps, and DFT finished it. No distortion of lower symmetry was looked for, except any that an order of spins or orbitals brings, so the crystal may be unstable against one.", "The values with spin–orbit coupling rest on a further run, with no atom moved. All the others leave it out. In our tests on six compounds, our DFT code and VASP differed by 0.01 eV per atom on average in the coupling's effect on the formation energy.", "The hull is built from a list of measured and predicted phases of these elements, in the same method. Most of those were relaxed by a learned potential and then loosely by DFT, which in a few left the potential's cell as it was.", "In our tests the cohesive energies of 22 transition metals missed by 0.4 eV per atom on average, and a compound carries its elements' errors in proportion.", "The states at the Fermi level are averaged over about 0.1 eV.", "A label such as Ba1 counts that element's sites, in the structure's order.", "The formation energy is relative to bcc Ba, fcc Ca and fcc Pt.", "Our list of phases has no other structure of this formula, so none was compared."], "structure": {"cell": {"a": 19.038, "b": 4.483, "c": 14.512, "beta": 127.58}, "sites": [["Ba", "4i", 0.0622, 0, 0.199], ["Ba", "4i", 0.1791, 0, 0.553], ["Ba", "4i", 0.311, 0, 0.9475], ["Ca", "4i", 0.4421, 0, 0.2962], ["Pt", "4i", 0.1214, 0, 0.8628], ["Pt", "4i", 0.3755, 0, 0.6233]], "relaxed_in": "r²SCAN+rVV10", "before_relaxation": {"source": "a calculated one from the Alexandria database", "space_group": "C2/m", "cell": {"a": 19.184, "b": 4.572, "c": 14.498, "beta": 126.77}, "sites": [["Ba", "4i", 0.0625, 0, 0.1987], ["Ba", "4i", 0.1805, 0, 0.5558], ["Ba", "4i", 0.3129, 0, 0.9491], ["Ca", "4i", 0.4431, 0, 0.2961], ["Pt", "4i", 0.1214, 0, 0.8604], ["Pt", "4i", 0.3759, 0, 0.6223]]}}, "values": {"formation_energy_eV_per_atom": -0.646, "energy_above_hull_meV_per_atom": 49, "cohesive_energy_eV_per_atom": 4.17, "band_gap_eV": 0.0, "states_at_fermi_level_per_eV_per_atom": 0.43, "unenhanced_sommerfeld_coefficient_mJ_per_K2_per_mol_of_atoms": 1.01, "density_g_per_cm3": 5.7, "volume_Å3_per_atom": 40.9, "magnetic_order": "none", "formation_energy_with_spin_orbit_eV_per_atom": -0.596, "band_gap_with_spin_orbit_eV": 0.0, "states_at_fermi_level_with_spin_orbit_per_eV_per_atom": 0.44, "dimensions_of_bonding": 2, "is_polar": false, "nearest_neighbours_Å": {"Ca–Pt": 2.9, "Ba–Pt": 3.02}, "neighbours": {"Ba1": "3 Pt (1 at 3.03 and 2 at 3.06 Å)", "Ba2": "3 Pt (2 at 3.07 and 1 at 3.22 Å)", "Ba3": "3 Pt (1 at 3.02 and 2 at 3.15 Å)", "Ca": "3 Pt (2 at 2.90 and 1 at 2.91 Å)", "Pt1": "2 Ca at 2.90 Å and 4 Ba (1 at 3.02, 1 at 3.03 and 2 at 3.15 Å)", "Pt2": "1 Ca at 2.91 Å and 5 Ba (2 at 3.06, 2 at 3.07 and 1 at 3.22 Å)"}, "lowest_mixture_of_other_formulas": [{"formula": "Ba2Pt", "space_group": "R-3m", "share_of_atoms": 0.75, "formation_energy_eV_per_atom": -0.668, "structure_is_from": "Alexandria"}, {"formula": "Ca7Pt3", "space_group": "Pnma", "share_of_atoms": 0.167, "formation_energy_eV_per_atom": -0.729, "structure_is_by_analogy": true}, {"formula": "Ca3Pt2", "space_group": "R-3", "share_of_atoms": 0.083, "formation_energy_eV_per_atom": -0.867, "structure_is_from": "the Materials Project"}], "energy_above_that_mixture_meV_per_atom": 49}, "notes_on_the_results": {"notes": ["The strongest bonds, judged by their lengths, form layers, and the shortest contact between those is Ba–Ca at 4.62 Å.", "No lower state came from starting with parallel spins."]}, "run_times": {"relaxation_and_ground_state": ["The learned potential PET-MAD, first guess at the structure, which DFT may not use (12 atoms): 13 s on 4 vCPUs (AMD EPYC).", "Our DFT code, r²SCAN+rVV10 single point (12 atoms, 20 k-points, spin-polarised): 52 s on 4 vCPUs (AMD EPYC).", "Our DFT code, r²SCAN+rVV10 single point, 3 runs (12 atoms, 81 k-points, light settings): from 9 s to 29 s (spin-polarised) on 16 vCPUs (AMD EPYC), summing to 51 s.", "Our DFT code, r²SCAN+rVV10 relaxation, 2 runs (12 atoms): 22 s (225 k-points, 2 steps) and 26 s (80 k-points, 7 steps) on 16 vCPUs (AMD EPYC).", "Our DFT code, r²SCAN+rVV10 single point with band energies (12 atoms, 96 k-points, bands at 156 k-points): 25 s on 16 vCPUs (AMD EPYC).", "Our DFT code, r²SCAN+rVV10 single point with density of states (12 atoms, 48 k-points, 384-point k-mesh for the density of states): 18 s on 16 vCPUs (AMD EPYC).", "Our DFT code, r²SCAN+rVV10+SOC single point with density of states (12 atoms, 48 k-points, 384-point k-mesh for the density of states): 96 s on 16 vCPUs (AMD EPYC).", "Together these used 68 vCPU-minutes."]}}